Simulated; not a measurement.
{"formula": "VCo3", "space_group": "Pm-3m", "property": "orbital make-up of the electronic states", "method": {"name": "r²SCAN, with Löwdin's projections of the states", "program": "our DFT code", "known_error": "In our tests on 61 crystals, our DFT code and VASP agreed within 0.05 eV on a centre and 1 point on a share nine times in ten, but another choice of orbitals often changes a share by 10 to 60% of itself, and typically moves a centre by 0.1 eV, or by 0.3 for an early metal's d and 0.7 for a metal's p."}, "notes": ["Our DFT code projects the states on free atoms' orbitals, made orthogonal by Löwdin's method, and our own script averages over energy, so counts and shares are approximate.", "A shell's centre is the mean energy of the middle 80% of its filled states, over all its element's atoms, and its marks are the means around their 10% and 90% points. Its count includes its share of the bonds, so a formally empty shell has one too.", "Energies are from the Fermi level, and states are counted down to −12 eV, or −17 for V 3d. A shell may have gaps between its marks, so its centre is a mean and needn't be a level. Weight in a distant band can pull a mark far out, and the centre too.", "Densities of states are of both spins, and are converged to about 5%, except beside narrow peaks and in dips. Those at the Fermi level are averaged over about 0.1 eV, so beside a steep edge they take in its tail.", "The rest of the states lies in shells that aren't named, such as most elements' outer s, or in no orbital, as between the atoms. Most metals' empty p shells aren't projected on, so their neighbours' counts and shares take in part of that weight.", "The remaining notes are on the crystal's structure and ground state.", "r²SCAN puts the magnetic metals Cr, Fe and Co too low in energy beside many of their compounds, so one that has been made can seem unstable, most of all where that element is among its competing phases.", "r²SCAN can give a metal moments that are too large, or that the real one lacks, and can choose the wrong order."], "caution": "The crystal's structure or ground state is in some doubt; see the notes after the results.", "values": {"filled_shells": {"V 3d": {"electrons_per_atom": 3.9, "centre_eV": -2.85, "lower_mark_eV": -4.8, "upper_mark_eV": -0.9}, "Co 3d": {"electrons_per_atom": 7.9, "centre_eV": -2.4, "lower_mark_eV": -4.4, "upper_mark_eV": -0.7}}, "states_at_the_fermi_level_per_eV_per_atom": 0.66, "mean_states_per_eV_per_atom_in_ranges_from_the_fermi_level": {"−1.5 to 0 eV": 1.3, "−0.3 to 0 eV": 0.88, "0 to 0.3 eV": 0.6, "0 to 1.5 eV": 1.43}, "shares_at_the_fermi_level_percent": {"Co 3d": 87, "V 3d": 8, "the rest": 5}, "states_at_the_fermi_level_per_eV_per_atom_of_its_element": {"V 3d": 0.21, "Co 3d": 0.76}}, "structure": {"cell": {"a": 3.512}, "sites": [["V", "1a", 0, 0, 0], ["Co", "3c", 0, 0.5, 0.5]], "relaxed_in": "r²SCAN", "starting_structure": "a calculated one from the Open Quantum Materials Database"}, "ground_state": {"method": "r²SCAN", "program": "our DFT code", "energy_above_hull_meV_per_atom": 42, "magnetic_order": "ferrimagnetic"}, "notes_on_the_results": {"notes": ["Within 1.5 eV of the Fermi level the density of states, per eV and atom and averaged over about 0.1 eV, is highest (2.51) at +0.90 eV. Within 1.5 eV of the Fermi level it is lowest (0.52) at +0.40 eV.", "The remaining notes are on the crystal's structure and ground state.", "Another structure of this formula, one from the Materials Project in space group P6_3/mmc, lies 7 meV per atom below the crystal."]}, "run_times": {"this_property": ["Our DFT code, r²SCAN single point with density of states (4 atoms, 10×10×10 k-mesh, 19×19×19 k-mesh for the density of states, spin-polarised): 15 s on 4 vCPUs (AMD EPYC)."]}}